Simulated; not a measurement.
{"formula": "Cs2PtF6", "space_group": "P-3m1", "property": "Seebeck coefficient against doping and temperature", "of": {"carriers": "electrons"}, "method": {"name": "Boltzmann equation at a constant relaxation time, on HSE06's bands with spin–orbit coupling, as our own script fitted them to its levels and r²SCAN's", "program": "The DFT code and BoltzTraP2 26.3.1", "known_error": "In our only tests with gaps over 1 eV in r²SCAN, on three oxides and TiCoSb, whose gaps reach 2.2 eV, it fell short of all 14 measured coefficients, typically by a third."}, "notes": ["BoltzTraP2 interpolated the bands from 42 k-points that symmetry leaves distinct, and misses further points near the edges by about 1 meV.", "Each mass is that of one parabolic band with as many electrons and the same conductivity or Seebeck coefficient.", "The values without an axis are for grains of all orientations side by side.", "While one sign of carrier conducts, the coefficient depends on how the relaxation time changes with energy, and not on its length. The second set of values has scattering in proportion to the density of states, which in doped crystals missed measurements by more, nearly always falling short, and sometimes had the wrong sign.", "Doping only moves the Fermi level in the static crystal's bands, which is crude at 10²¹ per cm³. Phonon drag and polarons are left out, and whether the crystal can be so doped or so heated isn't calculated.", "The remaining notes are on the crystal's structure and ground state.", "In our tests on compounds of Rh, Ir, Pd, Pt or Au with oxygen or a halogen, the gap in r²SCAN was typically 30 to 50% narrower than HSE06's, which may itself be too wide.", "With spin–orbit coupling a gap in r²SCAN is usually too narrow, so it needn't be nearer the real one than the gap without."], "caution": "Some of these results are doubtful; see the notes after them.", "values": {"net_doping_per_cm3": [1e+18, 1e+19, 1e+20, 1e+21], "seebeck_coefficient_microvolt_per_K": {"300 K": [-742, -544, -346, -154], "600 K": [-802, -604, -405, -207], "900 K": [-827, -628, -430, -230]}, "seebeck_coefficient_with_scattering_by_density_of_states_microvolt_per_K": {"300 K": [-686, -488, -291, -104], "600 K": [-768, -570, -372, -175], "900 K": [-804, -606, -407, -208]}, "seebeck_coefficient_by_axis_microvolt_per_K": {"a": {"300 K": [-744, -546, -348, -157], "600 K": [-805, -606, -408, -210], "900 K": [-829, -630, -432, -232]}, "c": {"300 K": [-733, -535, -337, -141], "600 K": [-786, -587, -389, -188], "900 K": [-814, -615, -417, -216]}}, "conductivity_over_relaxation_time_1e18_per_ohm_m_s": {"300 K": [0.0048, 0.048, 0.47, 4.0], "600 K": [0.0025, 0.025, 0.25, 2.3], "900 K": [0.0016, 0.016, 0.16, 1.5]}, "conductivity_over_relaxation_time_by_axis_1e18_per_ohm_m_s": {"a": {"300 K": [0.006, 0.06, 0.59, 5.0], "600 K": [0.0033, 0.033, 0.32, 2.9], "900 K": [0.0021, 0.021, 0.21, 2.0]}, "c": {"300 K": [0.0023, 0.023, 0.22, 1.8], "600 K": [0.0011, 0.011, 0.11, 0.93], "900 K": [0.00065, 0.0065, 0.064, 0.58]}}, "fermi_level_above_the_conduction_band_bottom_eV": {"300 K": [-0.17, -0.11, -0.05, 0.02], "600 K": [-0.4, -0.28, -0.16, -0.04], "900 K": [-0.65, -0.47, -0.29, -0.11]}, "conductivity_mass_in_electron_masses": {"300 K": [5.9, 5.9, 6.0, 7.1], "600 K": [11, 11, 11, 12], "900 K": [17, 17, 17, 19]}, "seebeck_mass_in_electron_masses": {"300 K": [6.9, 6.9, 6.8, 6.4], "600 K": [5.5, 5.5, 5.4, 5.1], "900 K": [4.4, 4.4, 4.4, 4.1]}, "highest_power_factor_over_relaxation_time_1e10_W_per_m_K2_s": {"300 K": 9.8, "600 K": 9.7, "900 K": 8.0}, "doping_at_that_power_factor_per_cm3": {"300 K": 7e+20, "600 K": 1e+21, "900 K": 1e+21}, "seebeck_coefficient_at_that_power_factor_microvolt_per_K": {"300 K": -185, "600 K": -207, "900 K": -230}, "gap_of_these_bands_eV": 4.71}, "structure": {"cell": {"a": 6.231, "c": 5.009}, "sites": [["Cs", "2d", "1/3", "2/3", 0.2944], ["Pt", "1a", 0, 0, 0], ["F", "6i", 0.1512, 0.8488, 0.7865]], "relaxed_in": "r²SCAN", "starting_structure": "a calculated one from the Materials Project"}, "ground_state": {"method": "r²SCAN", "program": "dft", "energy_above_hull_meV_per_atom": 0, "magnetic_order": "none"}, "notes_on_the_results": {"notes": ["The electrons are so heavy that they may hop rather than move in bands, which the calculation assumes.", "The bands are r²SCAN's, corrected by a fit to HSE06's own levels at 44 k-points. Near the edges the fit misses a point that is left out of it by about 1 meV, on average.", "The bands have a gap of 4.71 eV, against a gap of 3.03 eV in r²SCAN with spin–orbit coupling.", "Within 0.3 eV of their bottom, the conduction bands have minima at M (3 valleys) and at K (2 valleys, 0.14 eV higher). Valleys with a barrier of under 15 meV between them count as one.", "The highest power factor is sought among the dopings of 10¹⁷ to 10²¹ per cm³ that give the coefficient the carriers' own sign, and leave the Fermi level within 0.5 eV of the gap. At 600 and 900 K it is still rising at one of those limits."]}, "run_times": {"this_property": ["r²SCAN+SOC single point with band energies, 2 runs (9 atoms, 80 k-points): 12 s (bands at 37 k-points) and 12 s (bands at 36 k-points) on 16 vCPUs (AMD EPYC).", "r²SCAN+SOC single point with band energies, 2 runs (9 atoms, 80 k-points): 19 s (bands at 10 k-points) and 21 s (bands at 9 k-points) on 4 vCPUs (Intel Xeon).", "Gaussian-process model of a hybrid's correction to the bands, 3 runs: 1 s each on 4 vCPUs (Intel Xeon), summing to 3 s.", "HSE06+SOC single point with band energies, 2 runs (9 atoms, 36 k-points, light settings): 72 s (bands at 15 k-points) and 86 s (bands at 19 k-points) on 16 vCPUs (AMD EPYC).", "BoltzTraP2, band interpolation and Boltzmann transport (9 atoms, 5 bands, 42 irreducible k-points): 4 s on 4 vCPUs (Intel Xeon).", "BoltzTraP2, band interpolation and search for valleys (9 atoms, 5 bands, 42 irreducible k-points): 2 s on 4 vCPUs (Intel Xeon).", "Together these used 52 vCPU-minutes."]}}